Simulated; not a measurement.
{"formula": "SrSb", "space_group": "P6_3/mmc", "property": "orbital make-up of the electronic states", "method": {"name": "r²SCAN+rVV10, with Löwdin's projections of the states", "program": "our DFT code", "known_error": "In our tests on 61 crystals, our DFT code and VASP agreed within 0.05 eV on a centre and 1 point on a share nine times in ten, but another choice of orbitals often changes a share by 10 to 60% of itself, and typically moves a centre by 0.1 eV, or by 0.3 for an early metal's d and 0.7 for a metal's p."}, "notes": ["Our DFT code projects the states on free atoms' orbitals, made orthogonal by Löwdin's method, and our own script averages over energy, so counts and shares are approximate.", "A shell's centre is the mean energy of the middle 80% of its filled states, over all its element's atoms, and its marks are the means around their 10% and 90% points. Its count includes its share of the bonds, so a formally empty shell has one too.", "Energies are from the Fermi level, and states are counted down to −17 eV. A shell may have gaps between its marks, so its centre is a mean and needn't be a level. Weight in a distant band can pull a mark far out, and the centre too.", "Densities of states are of both spins, and are converged to about 5%, except beside narrow peaks and in dips. Those at the Fermi level are averaged over about 0.1 eV, so beside a steep edge they take in its tail.", "The rest of the states lies in shells that aren't named, such as most elements' outer s, or in no orbital, as between the atoms. Most metals' empty p shells aren't projected on, so their neighbours' counts and shares take in part of that weight.", "The empty d shell of Sr is projected on for the shares, and not for the counts.", "The d shell of Sr is wide enough to take in part of the neighbours' states, so its weight at the Fermi level can be too high.", "These states are calculated without spin–orbit coupling, which would split Sb 5p."], "values": {"filled_shells": {"Sb 5s": {"electrons_per_atom": 1.8, "centre_eV": -8.41, "lower_mark_eV": -9.4, "upper_mark_eV": -6.3}, "Sb 5p": {"electrons_per_atom": 4.4, "centre_eV": -1.47, "lower_mark_eV": -3.0, "upper_mark_eV": -0.5}}, "states_at_the_fermi_level_per_eV_per_atom": 0.25, "mean_states_per_eV_per_atom_in_ranges_from_the_fermi_level": {"−1.5 to 0 eV": 0.95, "−0.3 to 0 eV": 0.34, "0 to 0.3 eV": 0.16, "0 to 1.5 eV": 0.17}, "shares_at_the_fermi_level_percent": {"Sb 5p": 72, "Sr 4d": 23, "Sb 5s": 4, "the rest": 2}, "states_at_the_fermi_level_per_eV_per_atom_of_its_element": {"Sr 4d": 0.11, "Sb 5s": 0.017, "Sb 5p": 0.36}}, "structure": {"cell": {"a": 5.107, "c": 6.515}, "sites": [["Sr", "2c", "1/3", "2/3", 0.25], ["Sb", "2a", 0, 0, 0]], "relaxed_in": "r²SCAN+rVV10", "starting_structure": "a calculated one from the Alexandria database"}, "ground_state": {"method": "r²SCAN+rVV10", "program": "our DFT code", "energy_above_hull_meV_per_atom": 18, "magnetic_order": "none"}, "notes_on_the_results": {"notes": ["Within 1.5 eV of the Fermi level the density of states, per eV and atom and averaged over about 0.1 eV, is highest (1.48) at −1.10 eV. It stays above half of that from −1.58 to −0.43 eV, which reaches beyond those 1.5 eV. Within 1.5 eV of the Fermi level it is lowest (0.10) at +0.50 eV.", "The remaining notes are on the crystal's structure and ground state.", "The crystal lies 18 meV per atom above another structure of this formula, one built by analogy with a form of SrAs, in space group P-62m.", "Spin–orbit coupling takes the ground state's density of states at the Fermi level from 0.25 to 0.32 per eV per atom."]}, "run_times": {"this_property": ["Our DFT code, r²SCAN+rVV10 single point with density of states, 2 runs (4 atoms, 384 k-points, 2,250-point k-mesh for the density of states): 24 to 25 s each on 4 vCPUs (AMD EPYC).", "Of these, the runs added for the analysis of the shells (methods run: r²SCAN+rVV10) used 1.7 vCPU-minutes.", "Of these, the runs added for the analysis of the Fermi level (methods run: r²SCAN+rVV10) used 96 vCPU-seconds.", "A calculation may also rest on runs that weren't added for it."]}}